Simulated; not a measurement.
{"formula": "GdBiO2Br2", "space_group": "P4mm", "property": "magnetic ordering temperature, exchange couplings and magnons", "method": {"name": "r²SCAN+rVV10 fit to collinear orders' energies, with a classical Monte Carlo", "program": "The DFT code and UppASD 6.0.2", "known_error": "Our tests had too few crystals with such spins to give its error."}, "notes": ["The couplings are from the energies of collinear orders, with the relaxed crystal held. 14 runs were made, in cells of up to 24 atoms. The k-meshes have 16 to 36 points.", "The Curie–Weiss temperature is much rougher than an ordering temperature, and can have the wrong sign where couplings compete.", "A coupling's neighbours are the number of such pairs that an atom of its first site has, on average.", "With the same couplings, quantum spins S would have mean-field and Curie–Weiss temperatures (S + 1)/S times as large as these classical ones.", "The model leaves out the spins' dipolar energy, which matters where they order at a few kelvin.", "The values leave out spin–orbit coupling.", "The remaining notes are on the crystal's structure and ground state.", "Without spin–orbit coupling, a wide gap in r²SCAN+rVV10 of an oxide of Bi is typically within about 10% of the measured edge of absorption.", "With spin–orbit coupling a gap in r²SCAN+rVV10 is usually too narrow, so it needn't be nearer the real one than the gap without.", "r²SCAN+rVV10 can choose the wrong magnetic order, or give one to a crystal that really has none."], "caution": "Some of these results are doubtful; see the notes after them.", "structure": {"cell": {"a": 3.905, "c": 8.024}, "sites": [["Gd", "1a", 0, 0, 0], ["Bi", "1b", 0.5, 0.5, 0.3], ["O", "2c", 0.5, 0, 0.1478], ["Br", "1a", 0, 0, 0.5027], ["Br", "1b", 0.5, 0.5, 0.8128]], "relaxed_in": "r²SCAN+rVV10", "starting_structure": "a calculated one, made by putting other elements into a structure from the Materials Project or the Crystallography Open Database and relaxing it with the learned potential PET-OMat"}, "values": {"neel_temperature_K": 1.8, "mean_field_temperature_K": 4.7, "curie_weiss_temperature_K": -6.1, "model_keeps_the_order": true, "magnon_bandwidth_meV": 0.35, "fastest_magnon_speed_km_per_s": 0.15, "mean_spins_with_what_they_induce_μB": {"Gd": 7.0}, "chief_couplings": [{"pair": "Gd–Gd", "distance_Å": 3.91, "neighbours": 4, "spins": "opposed", "J_meV": -0.35}, {"pair": "Gd–Gd", "distance_Å": 5.52, "neighbours": 4, "spins": "parallel", "J_meV": -0.04}]}, "ground_state": {"method": "r²SCAN+rVV10", "program": "dft", "energy_above_hull_meV_per_atom": 3, "magnetic_order": "antiferromagnetic"}, "notes_on_the_results": {"notes": ["They are fitted to E = −Σ J e·e over pairs of unit vectors, so a positive J favours parallel spins. There are 4 couplings, out to 8.0 Å, which take in those of longer bonds. Of the couplings, 2 are too small to tell from none, and taken as none. The fit misses the energies by 0.01 meV per spin, where those energies span 1.4 meV per spin.", "All of one atom's couplings add up to: Gd +1.23 meV. In such a sum each counts as positive where it favours this order. In the model, parallel spins lie 1.4 meV per spin above this order, with the structure held.", "In the model this order is stable against every small turn, so no spiral, canting or other order lies lower.", "In one direction its order has next to no stiffness, since its layers or chains are hardly coupled or since couplings cancel, and a lone layer or chain of such spins never quite orders. So the Monte Carlo's figure is only an estimate: the temperature at which the order spreads across the finite sample that was simulated, or across one of its layers. Whether and where the real crystal orders would depend on its anisotropy and on quantum fluctuations, which are left out.", "The magnons are from linear spin-wave theory without anisotropy. The long waves' speed in the slowest direction couldn't be settled.", "The remaining notes are on the crystal's structure and ground state.", "The crystal's relaxation moved far from the starting structure."]}, "run_times": {"this_property": ["r²SCAN+rVV10 single point, 14 runs (spin-polarised): from 20 s (12 atoms, 32 k-points) to 47 s (24 atoms, 16 k-points) on 4 vCPUs (Intel Xeon), summing to 7.3 min.", "UppASD, classical Heisenberg Monte Carlo temperature scan with the model's ground state and spin waves (2 spins and 8 couplings per cell, supercells of some thousands of spins): 43 s on 16 vCPUs (AMD EPYC).", "Together these used 41 vCPU-minutes."]}}